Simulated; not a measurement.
{"formula": "Ca3Ga2Ge4O14", "space_group": "C2", "property": "Seebeck coefficient against doping and temperature", "of": {"carriers": "holes"}, "method": {"name": "Boltzmann equation at a constant relaxation time, on r²SCAN's bands with spin–orbit coupling", "program": "The DFT code and BoltzTraP2 26.3.1", "known_error": "In our only tests with gaps over 1 eV in r²SCAN, on three oxides and TiCoSb, whose gaps reach 2.2 eV, it fell short of all 14 measured coefficients, typically by a third."}, "notes": ["BoltzTraP2 interpolated the bands from 144 k-points that symmetry leaves distinct, and misses further points near the edges by about 1 meV.", "Each mass is that of one parabolic band with as many holes and the same conductivity or Seebeck coefficient.", "The values without an axis are for grains of all orientations side by side. In so low a symmetry the axes are the conductivity's principal ones, which are found anew at each doping and temperature.", "While one sign of carrier conducts, the coefficient depends on how the relaxation time changes with energy, and not on its length. The second set of values has scattering in proportion to the density of states, which in doped crystals missed measurements by more, nearly always falling short, and sometimes had the wrong sign.", "Doping only moves the Fermi level in the static crystal's bands, which is crude at 10²¹ per cm³. Phonon drag and polarons are left out, and whether the crystal can be so doped or so heated isn't calculated.", "The remaining notes are on the crystal's structure and ground state.", "The gap in r²SCAN is typically 20 to 30% too narrow, by our tests."], "caution": "Some of these results are doubtful; see the notes after them.", "values": {"net_doping_per_cm3": [1e+18, 1e+19, 1e+20, 1e+21], "seebeck_coefficient_microvolt_per_K": {"300 K": [747, 548, 349, 146], "600 K": [777, 578, 380, 176], "900 K": [808, 610, 412, 212]}, "seebeck_coefficient_with_scattering_by_density_of_states_microvolt_per_K": {"300 K": [713, 515, 318, 127], "600 K": [771, 573, 374, 176], "900 K": [807, 609, 410, 212]}, "seebeck_coefficient_by_axis_microvolt_per_K": {"best conducting": {"300 K": [748, 550, 351, 145], "600 K": [776, 577, 378, 174], "900 K": [809, 610, 412, 213]}, "second": {"300 K": [748, 550, 351, 149], "600 K": [777, 578, 379, 175], "900 K": [802, 604, 405, 204]}, "third": {"300 K": [740, 542, 343, 140], "600 K": [780, 582, 383, 182], "900 K": [818, 620, 422, 224]}}, "conductivity_over_relaxation_time_1e18_per_ohm_m_s": {"300 K": [0.003, 0.03, 0.3, 2.6], "600 K": [0.0018, 0.018, 0.17, 1.5], "900 K": [0.0012, 0.012, 0.12, 1.1]}, "conductivity_over_relaxation_time_by_axis_1e18_per_ohm_m_s": {"best conducting": {"300 K": [0.0043, 0.043, 0.42, 3.7], "600 K": [0.0025, 0.025, 0.24, 2.1], "900 K": [0.0017, 0.017, 0.17, 1.6]}, "second": {"300 K": [0.003, 0.03, 0.3, 2.6], "600 K": [0.0018, 0.018, 0.17, 1.5], "900 K": [0.0012, 0.012, 0.12, 1.1]}, "third": {"300 K": [0.0018, 0.018, 0.18, 1.5], "600 K": [0.001, 0.01, 0.1, 0.9], "900 K": [0.00075, 0.0075, 0.074, 0.68]}}, "fermi_level_below_the_valence_band_top_eV": {"300 K": [-0.18, -0.12, -0.06, 0.01], "600 K": [-0.4, -0.28, -0.16, -0.03], "900 K": [-0.63, -0.46, -0.28, -0.09]}, "conductivity_mass_in_electron_masses": {"300 K": [9.3, 9.3, 9.4, 11], "600 K": [16, 16, 16, 18], "900 K": [23, 23, 23, 25]}, "seebeck_mass_in_electron_masses": {"300 K": [7.1, 7.1, 7.0, 5.8], "600 K": [4.5, 4.5, 4.4, 3.9], "900 K": [3.8, 3.8, 3.8, 3.6]}, "highest_power_factor_over_relaxation_time_1e10_W_per_m_K2_s": {"300 K": 6.1, "600 K": 4.9, "900 K": 5.0}, "doping_at_that_power_factor_per_cm3": {"300 K": 6e+20, "600 K": 8e+20, "900 K": 1e+21}, "seebeck_coefficient_at_that_power_factor_microvolt_per_K": {"300 K": 198, "600 K": 200, "900 K": 212}, "gap_of_these_bands_eV": 3.95}, "structure": {"cell": {"a": 13.868, "b": 8.166, "c": 4.97, "beta": 91.39}, "sites": [["Ca", "2a", 0, 0, 0], ["Ca", "4c", 0.2137, 0.3821, 0.9998], ["Ga", "4c", 0.1141, 0.7143, 0.4829], ["Ge", "2a", 0, 0.5912, 0], ["Ge", "2b", 0, 0.345, 0.5], ["Ge", "4c", 0.1688, 0.0919, 0.4663], ["O", "4c", 0.0351, 0.7608, 0.7634], ["O", "4c", 0.0681, 0.4384, 0.7556], ["O", "4c", 0.0713, 0.2045, 0.3127], ["O", "4c", 0.1095, 0.5579, 0.2168], ["O", "4c", 0.1539, 0.9033, 0.2997], ["O", "4c", 0.1651, 0.089, 0.8101], ["O", "4c", 0.2308, 0.6812, 0.6817]], "relaxed_in": "r²SCAN", "starting_structure": "a calculated one from the Materials Project"}, "ground_state": {"method": "r²SCAN", "program": "dft", "energy_above_hull_meV_per_atom": 31, "magnetic_order": "none"}, "notes_on_the_results": {"notes": ["The holes are so heavy that they may hop rather than move in bands, which the calculation assumes.", "The bands have a gap of 3.95 eV, against a gap of 3.95 eV without spin–orbit coupling.", "Within 0.3 eV of their top, the valence bands have maxima at the zone-boundary point k = (0, 0, 0.5) (one valley), at Γ (one valley, 0.01 eV lower), at the zone-boundary point k = (0, 0, 0.5) (one valley, 0.16 eV lower), at a point near k = (0.27, 0, −0.12) (2 valleys, 0.19 eV lower) and further off at other points. Here k is in the reciprocal axes of the conventional cell. Valleys with a barrier of under 15 meV between them count as one.", "The highest power factor is sought among the dopings of 10¹⁷ to 10²¹ per cm³ that give the coefficient the carriers' own sign, and leave the Fermi level within 0.5 eV of the gap. At 900 K it is still rising at one of those limits."]}, "run_times": {"this_property": ["r²SCAN+SOC single point with band energies, 3 runs (23 atoms, 36 k-points): from 62 s (bands at 84 k-points) to 78 s (bands at 46 k-points) on 16 vCPUs, summing to 3.6 min.", "BoltzTraP2, band interpolation and Boltzmann transport (23 atoms, 28 bands, 144 irreducible k-points): 19 s on 4 vCPUs (Intel Xeon).", "BoltzTraP2, band interpolation and search for valleys (23 atoms, 28 bands, 144 irreducible k-points): 5 s on 4 vCPUs (Intel Xeon).", "Together these used 59 vCPU-minutes."]}}